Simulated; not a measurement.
{"formula": "Yb2CdO2(SO4)", "space_group": "P-1", "property": "electric field gradients and quadrupole couplings", "method": {"name": "r²SCAN", "program": "dft", "known_error": "In our tests on 74 crystals, none a known magnet or with a U, 83 quadrupole couplings lay typically 10% from the measured ones, but small ones can be far off, and in four salts with nearly degenerate d orbitals Fe's Mössbauer splittings were mostly 1.6 to 3 times too large."}, "notes": ["The gradients are for atoms at rest. Vzz is the tensor's principal value of largest size. A coupling is the size of eQVzz/h, for the isotope's tabulated quadrupole moment Q (Stone, IAEA, INDC(NDS)-0833, 2021). A site's number counts its element's sites in the structure's order.", "Spin–orbit coupling is left out, which can move the gradients at and beside Yb. In our tests it moved some heavy elements' by next to nothing, and Bi's in Bi₂Se₃ by over half.", "The gradients are those of the magnetic state, whose order, uneven filling of the orbitals or slight distortion can give a site a gradient or an asymmetry that the structure's symmetry forbids. Where it makes a site's atoms differ, the largest is given. An NQR line leaves out the hyperfine field of that order, which would split it.", "The remaining notes are on the crystal's structure and ground state.", "r²SCAN binds trivalent Yb too weakly, by about 0.6 eV for each Yb atom beyond its usual error, and divalent YbCl₂ by 0.4, in our tests against measurement. It also puts Yb's filled 4f levels too high, which narrows the gap of a compound of divalent Yb or closes it.", "r²SCAN can give a metal moments that are too large, or that the real one lacks, and can choose the wrong order."], "caution": "Some of these results are doubtful; see the notes after them.", "structure": {"cell": {"a": 6.77, "b": 6.608, "c": 7.735, "alpha": 106.41, "beta": 116.66, "gamma": 90.99}, "sites": [["Yb", "2i", 0.1487, 0.2974, 0.0399], ["Yb", "2i", 0.3602, 0.7553, 0.5056], ["Cd", "2i", 0.4299, 0.7523, 0.0382], ["S", "2i", 0.1321, 0.2089, 0.4143], ["O", "2i", 0.012, 0.914, 0.8037], ["O", "2i", 0.0036, 0.2713, 0.5229], ["O", "2i", 0.1939, 0.6548, 0.1613], ["O", "2i", 0.2628, 0.3971, 0.4183], ["O", "2i", 0.3103, 0.0932, 0.5187], ["O", "2i", 0.4451, 0.1287, 0.1626]], "relaxed_in": "r²SCAN", "starting_structure": "a calculated one from the Open Quantum Materials Database"}, "values": {"sites": {"Yb1": {"Vzz_1e21_V_per_m2": null}, "Yb2": {"Vzz_1e21_V_per_m2": null}, "Cd": {"Vzz_1e21_V_per_m2": 20.6, "asymmetry": 0.16}, "S": {"Vzz_1e21_V_per_m2": 1.98, "asymmetry": 0.99, "isotope": "33S", "quadrupole_coupling_size_MHz": 3.32, "highest_NQR_line_MHz": 1.91}, "O1": {"Vzz_1e21_V_per_m2": 13.1, "asymmetry": 0.23, "Vzz_axis": "towards a neighbouring S", "isotope": "17O", "quadrupole_coupling_size_MHz": 8.12, "highest_NQR_line_MHz": 2.41}, "O2": {"Vzz_1e21_V_per_m2": 13.2, "asymmetry": 0.08, "Vzz_axis": "towards a neighbouring S", "isotope": "17O", "quadrupole_coupling_size_MHz": 8.15, "highest_NQR_line_MHz": 2.44}, "O3": {"Vzz_1e21_V_per_m2": 3.57, "asymmetry": 0.2, "Vzz_axis": "towards a neighbouring Cd", "isotope": "17O", "quadrupole_coupling_size_MHz": 2.21, "highest_NQR_line_MHz": 0.657}, "O4": {"Vzz_1e21_V_per_m2": 13.5, "asymmetry": 0.04, "Vzz_axis": "towards a neighbouring S", "isotope": "17O", "quadrupole_coupling_size_MHz": 8.33, "highest_NQR_line_MHz": 2.5}, "O5": {"Vzz_1e21_V_per_m2": 13.4, "asymmetry": 0.06, "Vzz_axis": "towards a neighbouring S", "isotope": "17O", "quadrupole_coupling_size_MHz": 8.28, "highest_NQR_line_MHz": 2.48}, "O6": {"Vzz_1e21_V_per_m2": 4.18, "asymmetry": 0.75, "Vzz_axis": "at 84° to its shortest bond (to Yb)", "isotope": "17O", "quadrupole_coupling_size_MHz": 2.59, "highest_NQR_line_MHz": 0.713}}}, "ground_state": {"method": "r²SCAN", "program": "dft", "energy_above_hull_meV_per_atom": 215, "magnetic_order": "ferromagnetic", "kind_of_order_is_decided_in_this_method": false}, "notes_on_the_results": {"notes": ["In 10²¹ V/m², Vzz comes out as −30.4 (asymmetry 0.91) at Yb1 and +19.8 (asymmetry 0.89) at Yb2. That isn't given as a value, since the f shell may be partly filled, and this calculation can't be relied on for which of its orbitals are filled.", "By Löwdin's projections, O2's p orbital along the axis of Vzz holds 1.44 electrons, and the two across it 1.76 each on average; O4's p orbital along the axis of Vzz holds 1.44 electrons, and the two across it 1.77 each on average; O5's p orbital along the axis of Vzz holds 1.44 electrons, and the two across it 1.77 each on average. These counts move charge from anions to cations, so they compare only between sites with like neighbours, and to about 0.03 electron. In our tests such counts followed large changes of a gradient, but not always those of about 10%.", "At Cd and S, a coarser mesh of k-points may change the gradient by up to a quarter, or by 0.04 × 10²¹ V/m² where it is small.", "Where the asymmetry is near 1, Vzz's sign and axis say little.", "The remaining notes are on the crystal's structure and ground state.", "The crystal's relaxation moved far from the starting structure.", "The magnetic order is undecided, since the lowest states are too close to rank with confidence.", "With an open 4f shell on Yb, the crystal may really have a gap: in our tests r²SCAN left none in NaYbS₂, to which HSE06 gave 2.2 eV."]}, "run_times": {"this_property": ["r²SCAN single point with electric field gradients, 2 runs (20 atoms, spin-polarised): 13 min (336 k-points) and 25 min (720 k-points) on 16 vCPUs (Intel Xeon).", "r²SCAN single point (20 atoms, 336 k-points, spin-polarised): 16 min on 16 vCPUs (Intel Xeon).", "Together these used 15 vCPU-hours."]}}